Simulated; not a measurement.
{"formula": "CuGeO3", "space_group": "Pmma", "property": "relaxed structure and ground state", "method": {"name": "PBEsol", "program": "dft", "in_general": "The crystal is relaxed with density functional theory in a plane-wave PAW code, using PBEsol, a GGA functional, with spin. DFT starts from a learned potential's guess (PET-MAD or PET-OMat) where that lies near the starting structure, and from the starting structure too where the guess goes far. A few collinear magnetic orders are tried wherever a moment survives, and the relaxation keeps the starting symmetry unless such an order lowers it. All this is at 0 K, for perfectly ordered crystals, without zero-point energy, spin–orbit coupling, a Hubbard U or long-range dispersion forces."}, "structure": {"cell": {"a": 8.523, "b": 2.957, "c": 4.875}, "sites": [["Cu", "2a", 0, 0, 0], ["Ge", "2f", 0.25, 0.5, 0.4156], ["O", "2e", 0.25, 0, 0.6212], ["O", "4j", 0.0801, 0.5, 0.2092]], "relaxed_in": "PBEsol", "starting_structure": "a measured one from the Crystallography Open Database", "before_relaxation": {"space_group": "Pmma", "cell": {"a": 8.47, "b": 2.941, "c": 4.81}, "sites": [["Cu", "2a", 0, 0, 0], ["Ge", "2f", 0.25, 0.5, 0.4257], ["O", "2e", 0.25, 0, 0.63], ["O", "4j", 0.0838, 0.5, 0.2187]]}}, "values": {"volume_Å3_per_atom": 12.29, "density_g_per_cm3": 4.98, "formation_energy_eV_per_atom": -1.208, "band_gap_eV": 0.73, "least_direct_gap_eV": 0.93, "magnetic_order": "antiferromagnetic", "net_spin_moment_μB_per_formula_unit": 0.0, "largest_atomic_spin_moment_μB": 0.55}, "measured": ["Measured at an unlisted temperature: a = 8.470 Å, b = 2.941 Å and c = 4.810 Å (Monatshefte für Chemie 98, 1352, 1967; COD 1539510). The relaxed volume is 2.5% larger. In the measured cell, the relaxed fractional coordinates put every atom within 0.06 Å of its measured place."], "notes_on_the_results": {"notes": ["Relaxed CuGeO₃: space group Pmma, 10 atoms in the primitive cell, 12.29 Å³ per atom, 4.98 g/cm³", "Neighbours: Cu has 4 O at 1.92 Å [CuO₄ square, angles 79 to 101°]. Ge has 4 O (2 at 1.76 and 2 at 1.79 Å) [GeO₄ tetrahedron]. O1 has 2 Ge at 1.79 Å (112° apart). O2 has 1 Ge at 1.76 Å and 2 Cu at 1.92 Å. The shortest Cu–Cu distance is 2.96 Å, Ge–Ge 2.96 Å and Cu–Ge 3.29 Å.", "The strongest bonds, judged by their lengths, form layers, and the shortest contact between those is Cu–O at 2.82 Å.", "Formation energy: −1.208 eV per atom, from fcc Cu (space group Fm-3m), Ge (space group Fd-3m) and O₂ molecules.", "Magnetism: antiferromagnetic, with no net moment. Spins are opposed in all of the Cu–Cu pairs at 2.96 Å and in all at 4.26 Å. The spins form alternating (210) layers, 2.4 Å apart. The moments within atomic spheres, whose radii are about 0.4 of each atom's shortest bond and so grow with it, are Cu ±0.55 μB.", "This is the lowest state found from 15 collinear starts. On the structure relaxed from parallel spins, rougher runs with fewer k-points give the states these energies in meV per Cu, by the share of Cu–Cu pairs that are opposed: this order (all at 2.94 Å, all at 4.17 Å and none at 4.93 Å), −62; all at 2.94 Å, all at 4.17 Å and all at 4.93 Å, −61; all at 2.94 Å, half at 4.17 Å and all at 4.93 Å, −60; all at 2.94 Å, half at 4.17 Å and none at 4.93 Å, −59; parallel, 0. With each relaxed and with the full k-points, this state lies 69 meV per Cu below parallel spins. The list leaves out further states, from −59 up. In the list, the state at 0 is a metal.", "Band gap (PBEsol): 0.73 eV, indirect. The least direct gap is 0.93 eV. That is in the zone of the magnetic cell, which is twice as large as the crystal's primitive cell and folds its bands."]}, "run_times": {"this_calculation": ["PBEsol single point, 18 runs: from 2 s (10 atoms, 150 k-points, light settings) to 49 s (20 atoms, 80 k-points, spin-polarised, light settings) on 4 vCPUs, summing to 6.8 min.", "PBEsol single point, 3 runs (spin-polarised, light settings): from 7 s (40 atoms, 36 k-points) to 14 s (10 atoms, 150 k-points) on 16 vCPUs, summing to 33 s.", "PBEsol relaxation, 6 runs (spin-polarised): from 22 s (20 atoms, 200 k-points, 2 steps) to 4.6 min (10 atoms, 324 k-points, 12 steps) on 16 vCPUs, summing to 9.9 min.", "PBEsol single point with band energies, 2 runs (20 atoms, 200 k-points, spin-polarised): 16 s (bands at 41 k-points) and 39 s (bands at 117 k-points) on 16 vCPUs.", "Together these used 3.5 vCPU-hours."]}}